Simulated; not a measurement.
{"formula": "Cu3WO6", "space_group": "Pa-3", "property": "a calculation that gave no result", "of": {"calculation": "the dielectric response"}, "method": {"name": "the dielectric response, for the crystal as relaxed in r²SCAN", "program": "dft"}, "notes": ["Perturbation theory here doesn't take r²SCAN with spin. So this calculation moves atoms for the vibrations and the Born charges, and takes the electronic permittivity from HSE06, or failing that from PBEsol. It also repeats the whole in PBEsol, for comparison.", "The remaining notes are on the crystal's structure and ground state.", "r²SCAN can choose the wrong magnetic order, or give one to a crystal that really has none."], "caution": "The crystal's structure or ground state is in some doubt; see the notes after the results.", "structure": {"cell": {"a": 9.777}, "sites": [["Cu", "24d", 0.0969, 0.2481, 0.8602], ["W", "8c", 0.384, 0.384, 0.384], ["O", "24d", 0.0385, 0.1951, 0.5552], ["O", "24d", 0.09, 0.7193, 0.6965]], "relaxed_in": "r²SCAN", "starting_structure": "a measured one from the Crystallography Open Database"}, "ground_state": {"method": "r²SCAN", "program": "dft", "energy_above_hull_meV_per_atom": 32, "magnetic_order": "antiferromagnetic"}, "notes_on_the_results": {"notes": ["It was stopped before it finished.", "The remaining notes are on the crystal's structure and ground state.", "Without a U, the gap in r²SCAN of a compound with moments on an open d shell can be several times too narrow."]}, "run_times": {"this_calculation": ["r²SCAN finite-difference Γ-point phonons with their ground state, unfinished (80 atoms, 32 k-points, spin-polarised): 5.0 h on 16 vCPUs (AMD EPYC)."]}}